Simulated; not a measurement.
{"formula": "CsTlTiF6", "space_group": "P312", "property": "electric field gradients and quadrupole couplings", "method": {"name": "r²SCAN", "program": "dft", "known_error": "In our tests on 74 crystals, 83 quadrupole couplings of various elements lay typically 10% from the measured ones, and within 25% four times in five, though small ones can be far off."}, "notes": ["The gradients are for atoms at rest. Vzz is the tensor's principal value of largest size. A coupling is the size of eQVzz/h, for the isotope's tabulated quadrupole moment Q (Stone, IAEA, INDC(NDS)-0833, 2021).", "Spin–orbit coupling is left out, which can move the gradients at and beside Tl. In our tests it moved some heavy elements' by next to nothing, and Bi's in Bi₂Se₃ by over half.", "We haven't compared a gradient at Tl with measurement, so the known error doesn't cover it.", "The remaining notes are on the crystal's structure and ground state.", "The gap of a halide in r²SCAN is typically 25 to 35% too narrow, by our tests."], "structure": {"cell": {"a": 6.453, "c": 5.572}, "sites": [["Cs", "1a", 0, 0, 0], ["Tl", "1d", "1/3", "2/3", 0.5], ["Ti", "1f", "2/3", "1/3", 0.5], ["F", "6l", 0.4271, 0.0942, 0.692]], "relaxed_in": "r²SCAN", "starting_structure": "a calculated one from the Alexandria database"}, "values": {"sites": {"Cs": {"Vzz_1e21_V_per_m2": 1.11, "asymmetry": 0.0, "isotope": "133Cs", "quadrupole_coupling_size_MHz": 0.092, "highest_NQR_line_MHz": 0.02}, "Tl": {"Vzz_1e21_V_per_m2": 10.4, "asymmetry": 0.0}, "Ti": {"Vzz_1e21_V_per_m2": 0.57, "asymmetry": 0.0, "Vzz_axis": "along c", "isotope": "49Ti", "quadrupole_coupling_size_MHz": 3.42, "highest_NQR_line_MHz": 0.732}, "F": {"Vzz_1e21_V_per_m2": 4.35, "asymmetry": 0.39}}}, "ground_state": {"method": "r²SCAN", "program": "dft", "energy_above_hull_meV_per_atom": 52, "magnetic_order": "none"}, "run_times": {"this_property": ["r²SCAN single point with electric field gradients (9 atoms, 252 k-points): 9 s on 4 vCPUs (AMD EPYC)."]}}